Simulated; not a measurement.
{"formula": "LaPdAs", "space_group": "P6_3/mmc", "property": "Bader charges", "method": {"name": "r²SCAN, with Bader's analysis of the density", "program": "our DFT code", "known_error": "In our tests on over 100 crystals, our DFT code's and VASP's mean charges of an element differed by 0.01 e in the median, and by about 0.3 e at most, in perchlorates, where our DFT code's match a calculation with all the electrons."}, "notes": ["A Bader charge is not an oxidation state: in a salt it's usually smaller, and in an alloy it also counts how the atoms share the space.", "Our own script averages the atoms' charges, and gives any maximum of the density on a bond between two like atoms of a non-metal or metalloid to those atoms.", "Electrons between the atoms, as in an electride, count as an atom's unless the density has a maximum there."], "values": {"mean_charges_e": {"La": 1.66, "Pd": -0.66, "As": -1.0}, "mean_basin_volumes_Å3": {"La": 21.4, "Pd": 21.7, "As": 24.2}}, "structure": {"cell": {"a": 4.408, "c": 8.004}, "sites": [["La", "2a", 0, 0, 0], ["Pd", "2c", "1/3", "2/3", 0.25], ["As", "2d", "1/3", "2/3", 0.75]], "relaxed_in": "r²SCAN", "starting_structure": "a calculated one from the Open Quantum Materials Database"}, "ground_state": {"method": "r²SCAN", "program": "our DFT code", "energy_above_hull_meV_per_atom": 0, "magnetic_order": "none"}, "notes_on_the_results": {"notes": ["The remaining notes are on the crystal's structure and ground state.", "The crystal's relaxation began in space group P6_3mc with 6 atoms in the primitive cell, and ended within 0.03 Å of the higher symmetry of space group P6_3/mmc."]}, "run_times": {"this_property": ["Our DFT code, r²SCAN single point with Bader charges (6 atoms, 726 k-points): 25 s on 4 vCPUs (AMD EPYC)."]}}